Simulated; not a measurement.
{"formula": "BaAgTeCl", "space_group": "P4/nmm", "property": "effective masses", "method": {"name": "r²SCAN+rVV10 without spin–orbit coupling or phonons, as the bare bands' conductivity masses, averaged over each edge's carriers at 300 K", "program": "The DFT code and BoltzTraP2 26.3.1", "known_error": "In our tests against HSE06 with spin–orbit coupling, r²SCAN's mean masses were 8% off for the electrons of 12 semiconductors and 13% off for the holes of nine, which were mostly too light."}, "notes": ["A carrier's mass is the harmonic mean over directions.", "The distance to the next band is the least at one k-point, among the states within 0.1 eV of the edge.", "Spin–orbit coupling on its heavy atoms can change the masses markedly.", "Spin–orbit coupling splits a degenerate valence top, and can make the holes' density-of-states mass lighter.", "The remaining notes are on the crystal's structure and ground state.", "r²SCAN+rVV10 puts Cu's and Ag's filled d levels too high, so such a compound's gap is typically 0.6 to 1.1 eV too narrow, and can close.", "With spin–orbit coupling a gap in r²SCAN+rVV10 is usually too narrow, so it needn't be nearer the real one than the gap without."], "values": {"electron_mass_mₑ": 0.35, "electron_masses_by_direction_mₑ": {"in the ab plane": 0.27, "along c": 0.9}, "electron_density_of_states_mass_mₑ": 0.4, "effective_density_of_conduction_states_at_300_K_per_cm3": 6.2e+18, "conduction_bottom_at": "Γ", "distance_to_the_next_conduction_band_eV": 0.58, "hole_mass_mₑ": 0.84, "hole_masses_by_direction_mₑ": {"in the ab plane": 0.59, "along c": 5.0}, "hole_density_of_states_mass_mₑ": 1.8, "effective_density_of_valence_states_at_300_K_per_cm3": 6e+19, "valence_top_at": "Γ", "distance_to_the_next_valence_band_eV": 0.0}, "structure": {"origin_choice": 2, "cell": {"a": 4.784, "c": 9.999}, "sites": [["Ag", "2a", 0.75, 0.25, 0], ["Ba", "2c", 0.25, 0.25, 0.3074], ["Te", "2c", 0.25, 0.25, 0.8342], ["Cl", "2b", 0.75, 0.25, 0.5]], "relaxed_in": "r²SCAN+rVV10", "starting_structure": "a calculated one, made by putting other elements into a structure from the Materials Project or the Crystallography Open Database and relaxing it with the learned potential PET-OMat"}, "ground_state": {"method": "r²SCAN+rVV10", "program": "dft", "energy_above_hull_meV_per_atom": 2, "magnetic_order": "none"}, "notes_on_the_results": {"notes": ["Two bands meet at the valence top, to within 5 meV."]}, "run_times": {"this_property": ["r²SCAN+rVV10 single point with band energies (8 atoms, 75 k-points, bands at 32 k-points): 19 s on 4 vCPUs (Intel Xeon).", "r²SCAN+rVV10 single point with band energies, 5 runs (8 atoms, 75 k-points): from 5 s (bands at 155 k-points) to 14 s (bands at 320 k-points) on 16 vCPUs, summing to 45 s.", "BoltzTraP2, band interpolation and Boltzmann transport (8 atoms, 4 bands, 388 irreducible k-points): 7 s on 4 vCPUs (Intel Xeon).", "Together these used 14 vCPU-minutes."]}}